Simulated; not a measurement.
{"property": "capture of carriers at a defect's level", "host": "α-quartz SiO₂", "formula": "SiO2", "space_group": "P3_221", "defect": "Hf on a site of Si next to Mg on a site of Si", "symbol": "Hf_Si–Mg_Si", "level": "(-1/-2)", "series": ["Capture at the levels of Hf_Si–Mg_Si in α-quartz SiO₂", "Capture at the (-1/-2) level of Hf_Si in α-quartz SiO₂, alone and with a neighbouring defect", "Capture at the (-1/-2) level of Mg_Si in α-quartz SiO₂, alone and with a neighbouring defect"], "method": "Every value is calculated by DFT, and not measured, in our plane-wave PAW DFT code. Each is under its method's name: the screened hybrid HSE06; DD-r²SCAN, which is r²SCAN with a share of 1/ε∞ = 0.417 of unscreened exact exchange; the middle-range hybrid HISS; or plain r²SCAN, whose gap is too narrow. The cell has 144 sites, on r²SCAN's lattice, with one mean-value k-point and smooth cutoffs centred on 510 eV (HSE06 and HISS) and 540 eV (DD-r²SCAN and r²SCAN). Each charge's start came from a search of many sites, shapes and spins in r²SCAN and HSE06, on an earlier build. HSE06 relaxed those starts. To find two states that a downhill path joins, one charge's structure is then given the other charge and relaxed. Each method relaxed both states at those spins, and followed each along the line through the minima, with closed shells kept unpolarised. Lower electronic states were searched for at both minima's structures, and not at the other points. The points take a looser SCF tolerance than the default, which moved a test's energy by under 0.2 meV. Where the carrier leaves its orbital on the defect, the difference of the two curves is extended as a straight line. Levels have Kumagai and Oba's correction (Phys. Rev. B 89, 195205), and count from that method's own band edges. The ions beyond the cell are added, as a second vibration that a point charge displaces, to the relaxation energies, Huang–Rhys factors, light, barriers and cross-sections. Cross-sections follow Alkauskas, Yan and Van de Walle (Phys. Rev. B 90, 075202), on each method's anharmonic curves. All take HSE06's electron–phonon coupling with the bands within 26 meV of the edge, uncorrected for the cell's charge, and a point charge's Sommerfeld factor at HSE06's harmonic mean mass. That analysis is by our own code. There is no spin–orbit coupling, dispersion term, vibrational entropy or narrowing of the gap by vibrations.", "lab_check": {"result": "This kind missed most of the marks that were set before it was compared with measurements. Only its levels passed. The figures are HSE06's, mostly for Si, Ge and GaN, and no gate oxide or silicon nitride was checked.", "levels": "Passed in HSE06 and DD-r²SCAN, and missed in the other two. 55 of 57 were found, and missed by 0.13 eV on average (10% of the gap), and by up to 0.67. DD-r²SCAN's missed by 0.13, HISS's by 0.18 and r²SCAN's by 0.28. Differences within a host missed by 0.14 eV, which is 90% of their mean size, though those over 0.2 eV had the right sign in 93% of pairs. The only three in oxides (Ga₂O₃ and ZnO) were all about 0.4 eV too shallow (34 to 71% of their depth). HSE06's gaps of GaN and AlN are 8% too narrow, and the other hybrids' 5 to 16% too wide. Oxides' gaps may be further off.", "relaxation_energies": "Missed. 20 were too large by 0.17 eV on average (53% of the measured mean), as an offset and not a factor, and the other hybrids' were larger still. In GaN about 0.07 eV of that comes from how the measured ones are defined. Changes within a host were good to 28%, and those over 0.1 eV had the right sign in 96% of pairs. Ten phonon energies were 37% too low, largely as they leave out the ions beyond the cell.", "light": "Missed. All 16 energies were too low, by 0.45 eV on average (17%; DD-r²SCAN's missed by 12% and HISS's by 11%) and by up to 1.3 in ZnO, though changes over 0.2 eV within a host all had the right sign. Ten widths in GaN were within 11% on average, but their order was unreliable.", "cross_sections": "Missed badly. 30 of 44 got a value. The 16 that release under three times their relaxation energy were off by a median factor of 10, and by up to 10⁵. The other 14 were off by a median factor of about 6,000, and by up to 10¹⁰ or more, nearly all too low, as were all 7 at attractive centres.", "barriers": "Missed. The cross-sections' own had a value for only 11, which missed by 0.02 eV on average, or as much as their size. Of the 16 classical barriers on the curves, 8 were under 0.1 eV, and the rest were 0.12 to 2.3 eV. So a high barrier or a small cross-section here doesn't show that the real capture is slow."}, "known_error": "A random sample, of 69 levels of 25 defects, was repeated in HSE06 in a cell about twice as large, at one k-point. In gaps over 2 eV the levels moved by 0.3% of the gap on average, the relaxation energies by 1.5% of their mean and the barriers by 5% of theirs. In narrower gaps those were 1.3%, 7% and 27%, the last mostly in a few cases. Cross-sections typically moved under twofold, but at worst by over 10⁵ (in Ge). By the later, fuller set of those repeats, about one in nine distances between the minima, and one in seven Huang–Rhys factors, moved by 10% or more. Searching 26 crossings in all coordinates changed their barriers by about 20% of their mean, and lowered 5 by over 0.1 eV. In a small cell, VASP's HSE06 repeated 172 sums of the two relaxation energies to 0.3% of their mean in the wider gaps, and to 0.5% in the narrower. In one more it ended in another electronic state, and was 55% higher. A barrier that rests on an extended curve is rough. Searching 61 defects again, with three times the random moves, found a lower state at 7 of their 183 stable charges (4%).", "definitions": "Q is the mass-weighted distance along the straight line from the higher charge's minimum (x = 0) to the lower's (x = 1). A charge's relaxation energy is its energy at the other's structure above its own minimum. Its phonon energy is from the cell's curvature along Q about that minimum, and its Huang–Rhys factor counts the phonons in its relaxation. A barrier on the curves is the least classical energy at which the two states meet, with the carrier at its band's edge. Tunnelling or a crossing off the line can make a real activation energy far lower, and a repulsive centre's field adds to it. Marcus's is (released − λ)²/4λ, for the mean relaxation energy λ, where the two are within twofold. A capture is inverted if it releases more than the final charge's relaxation energy. Light's energies are vertical ones, between the level and that band's edge. They're given where they lie in the gap and both charges keep the carrier on the defect, and don't show that it glows. A width is at half height, for a Gaussian. It takes one vibration along the line for all those in the cell, and so is narrower than they would give wherever soft and stiff ones both take part. A cross-section is for direct capture by many phonons alone, into one final structure, and is the coefficient over √(3kT/m), with the density-of-states mass. It leaves out capture through excited or hydrogen-like states, other vibrations, Auger capture and light, so a real one can be far larger. The carrier is taken to be in its band, though many oxides trap holes by themselves. A host's atom between the sites, with an empty site beside it, has sometimes just swung aside by about 1 Å, with its bonds whole. A small v is a vacancy.", "notes_with_values_in_HSE06_unless_they_name_another_method": ["Some of these results are doubtful; see the notes after them."], "band_gap_eV": {"HSE06": 7.82, "DD-r²SCAN": 10.58, "HISS": 8.97, "r²SCAN": 6.61}, "level_above_valence_band_eV": {"HSE06": 3.62, "DD-r²SCAN": 5.53, "HISS": 4.39, "r²SCAN": 2.81}, "distance_between_the_minima_u½Å": {"HSE06": 7.71, "DD-r²SCAN": 5.08, "HISS": 5.03, "r²SCAN": 7.78}, "longest_move_of_an_atom_Å": {"HSE06": 0.53, "DD-r²SCAN": 0.37, "HISS": 0.4, "r²SCAN": 0.54}, "part_of_each_relaxation_energy_from_ions_beyond_the_cell_eV": 0.33, "states": [{"charge": -1, "net_spin_μB": 1, "structure_in_HSE06": "One Mg lies 0.70 Å from a 4-fold site of Si, with 4 O at 1.83 to 2.03 Å. One Hf lies 0.60 Å from a 4-fold site of Si, with 5 O at 1.92 to 2.39 Å. Those two atoms are 3.15 Å apart.", "relaxation_energy_eV": {"HSE06": 1.43, "DD-r²SCAN": 1.68, "HISS": 1.63, "r²SCAN": 1.08}, "phonon_energy_meV": {"HSE06": 16, "DD-r²SCAN": 21, "HISS": 21, "r²SCAN": 15}, "Huang_Rhys_factor": {"HSE06": 70.0, "DD-r²SCAN": 68.0, "HISS": 65.0, "r²SCAN": 52.0}}, {"charge": -2, "net_spin_μB": 0, "structure_in_HSE06": "One Mg lies 0.35 Å from a 4-fold site of Si, with 4 O at 1.87 to 1.91 Å. One Hf lies 0.30 Å from a 4-fold site of Si, with 4 O at 1.83 to 1.98 Å. Those two atoms are 3.14 Å apart.", "relaxation_energy_eV": {"HSE06": 1.84, "DD-r²SCAN": 1.78, "HISS": 1.78, "r²SCAN": 1.74}, "phonon_energy_meV": {"HSE06": 15, "DD-r²SCAN": 23, "HISS": 23, "r²SCAN": 14}, "Huang_Rhys_factor": {"HSE06": 110.0, "DD-r²SCAN": 66.0, "HISS": 65.0, "r²SCAN": 100.0}}], "electron_capture": {"reaction": "Hf_Si–Mg_Si(-1) + e⁻ → Hf_Si–Mg_Si(-2)", "centre": "repulsive", "energy_released_eV": {"HSE06": 4.2, "DD-r²SCAN": 5.05, "HISS": 4.59, "r²SCAN": 3.8}, "Marcus's_barrier_eV": {"HSE06": 1.01, "DD-r²SCAN": 1.59, "HISS": 1.22, "r²SCAN": 1.01}, "emitted_light_eV": {"HSE06": 2.36, "DD-r²SCAN": 3.26, "HISS": 2.81, "r²SCAN": 2.06}, "its_width_at_0_K_eV": {"HSE06": 0.6, "DD-r²SCAN": 0.63, "HISS": 0.63, "r²SCAN": 0.59}, "absorbed_light_that_frees_the_carrier_eV": {"HSE06": 5.64, "DD-r²SCAN": 6.73, "HISS": 6.22, "r²SCAN": 4.88}, "doubts_on_the_cross_section": "A point charge overstates the repulsion of so heavy or weakly screened a carrier.", "direct_multiphonon_cross_section_at_300_K_cm²": {"HSE06": "under 1e-24", "DD-r²SCAN": "under 1e-24", "HISS": "under 1e-24", "r²SCAN": "under 1e-24"}, "in_HSE06": {"coupling_eV_per_u½Å": 0.018, "coupling_taken_at": "Hf_Si–Mg_Si(-2)", "Sommerfeld_factor_at_300_K": 3.5e-05}}, "hole_capture": {"reaction": "Hf_Si–Mg_Si(-2) + h⁺ → Hf_Si–Mg_Si(-1)", "centre": "attractive", "energy_released_eV": {"HSE06": 3.62, "DD-r²SCAN": 5.53, "HISS": 4.39, "r²SCAN": 2.81}, "barrier_rests_on_an_extended_curve_in": "DD-r²SCAN and HISS", "barrier_on_the_curves_eV": {"HSE06": "not found, as the level stops moving", "DD-r²SCAN": "over 2.5", "HISS": "1.3 to 2.3, by where the extension begins", "r²SCAN": "not found, as the level stops moving"}, "Marcus's_barrier_eV": {"HSE06": 0.6, "DD-r²SCAN": 2.09, "HISS": 1.05, "r²SCAN": 0.35}, "emitted_light_eV": {"HSE06": 2.19, "DD-r²SCAN": 3.85, "HISS": 2.75, "r²SCAN": 1.73}, "its_width_at_0_K_eV": {"HSE06": 0.51, "DD-r²SCAN": 0.61, "HISS": 0.6, "r²SCAN": 0.49}, "absorbed_light_that_frees_the_carrier_eV": {"HSE06": 5.46, "DD-r²SCAN": 7.32, "HISS": 6.17, "r²SCAN": 4.55}, "doubts_on_the_cross_section": "An attractive centre often captures much faster through its hydrogen-like states.", "direct_multiphonon_cross_section_at_300_K_cm²": {"DD-r²SCAN": "under 1e-24"}, "in_HSE06": {"coupling_eV_per_u½Å": 0.03, "coupling_taken_at": "Hf_Si–Mg_Si(-1)", "Sommerfeld_factor_at_300_K": 130.0}}, "agreement_between_methods": {"the_level_lies": {"in the gap's lower half": "HSE06, HISS and r²SCAN", "in the gap's upper half": "DD-r²SCAN"}, "the_electron's_capture_is": {"inverted": "HSE06, DD-r²SCAN, HISS and r²SCAN"}, "the_hole's_capture_is": {"inverted": "HSE06, DD-r²SCAN, HISS and r²SCAN"}, "range_of_λ_among_the_hybrids_as_percent_of_its_mean": 6}, "atoms_in_HSE06": {"orbital_that_takes_the_carrier": "By Löwdin's projections at x = 0.4 and one k-point, which can make like atoms differ, it has 68% on O7 (mostly p), 16% on O2 (mostly p) and 7% on Hf1 (mostly d), and 0% on the half of the atoms that is furthest from the defect.", "bonds_and_near_distances_that_change_most_Å_from_-1_to_-2": ["O5–Hf1 2.393 → 3.019", "O2–O7 2.42 → 3.02", "O7–Hf1 2.013 → 1.831", "O7–Mg1 2.028 → 1.908", "O3–Hf1 1.919 → 1.978", "Si1–O5 1.602 → 1.562", "O1–Mg1 1.829 → 1.868"], "columns": "atom | place at x = 0, in Å from the defect's middle | move to x = 1, in Å | moments at x = 0 and 1, in μB | Bader charges likewise", "nearest_atoms": ["Mg1 | 1.32 -0.25 0.81 | -0.25 0.15 -0.17 | 0.01 0.00 | 1.75 1.75", "Hf1 | -1.32 0.25 -0.81 | -0.14 0.14 -0.32 | 0.03 0.00 | 2.76 2.66", "O1 | 2.74 -0.64 -0.27 | 0.03 0.16 0.24 | 0.00 0.00 | -1.66 -1.66", "O2 | 0.85 1.12 2.01 | 0.08 -0.11 0.14 | 0.16 0.00 | -1.53 -1.66", "O3 | -2.81 -0.13 0.34 | 0.08 0.00 -0.05 | 0.01 0.00 | -1.51 -1.55", "O4 | -1.45 -0.98 -2.29 | -0.16 0.04 -0.27 | 0.00 0.00 | -1.51 -1.54", "O5 | -0.33 -1.26 0.75 | 0.12 -0.24 0.11 | 0.00 0.00 | -1.64 -1.66", "O6 | -2.09 1.74 -1.88 | -0.11 0.27 -0.10 | 0.00 0.00 | -1.53 -1.54", "O7 | 0.43 1.13 -0.38 | -0.16 -0.28 -0.42 | 0.75 0.00 | -0.86 -1.35", "Si1 | -0.84 -1.95 2.10 | 0.01 -0.07 0.09 | 0.00 0.00 | 3.33 3.33"]}, "curves_in_HSE06": {"columns": "x | Q in u½Å | the cell's energy in eV above its own minimum, of Hf_Si–Mg_Si(-1) | of Hf_Si–Mg_Si(-2). Brackets mark a point that the curve leaves out, as one charge's electrons are changing their state there or before it, and a dash one that wasn't obtained.", "points": ["-0.87 | -6.71 | 2.674 | 7.445", "-0.70 | -5.37 | 1.462 | 5.518", "-0.50 | -3.88 | 0.652 | 3.945", "-0.30 | -2.31 | 0.200 | 2.739", "0.00 | 0.00 | 0.000 | 1.510", "0.20 | 1.54 | 0.066 | 0.944", "0.40 | 3.08 | 0.237 | 0.527", "0.60 | 4.63 | 0.485 | 0.235", "0.80 | 6.17 | 0.783 | 0.060", "1.00 | 7.71 | 1.098 | 0.000", "1.31 | 10.08 | (1.553) | 0.150", "1.61 | 12.42 | – | 0.616", "1.91 | 14.72 | – | 1.414", "2.21 | 17.07 | – | 2.611"]}, "host_crystal": {"primitive_cell_Å": ["4.9192 0.0000 0.0000", "-2.4596 4.2602 0.0000", "0.0000 0.0000 5.4160"], "supercell_matrix": [[-2, 1, 0], [-2, -3, 0], [2, 1, 2]], "nearest_image_Å": 13, "means_over_directions_in_r²SCAN": {"optical_permittivity": 2.4, "static_permittivity": 4.5, "mean_longitudinal_optical_phonon_meV": 124}, "masses_of_one_band_and_valley_in_HSE06": {"electron": {"density_of_states": 0.49, "harmonic_mean": 0.49}, "hole": {"density_of_states": 4.2, "harmonic_mean": 3.0}}}, "notes_on_the_results": {"notes_with_values_in_HSE06_unless_they_name_another_method": ["In the search for starts this pair at -2 lay above its separated parts at every Fermi level, so there it isn't bound, and would last only while they can't move.", "In HSE06 and r²SCAN the level stops moving along the line before it reaches the valence band. An excited state, which an extended curve may follow, or other motions could still take it there, so this doesn't show that holes are captured slowly.", "In HISS the range of the hole's barrier includes an extension from a point at which two orbitals seem to mix, which tends to be too high.", "A level that involves a strongly relaxed state can depend on the cell. "]}, "run_times": ["HSE06 relaxation and search for lower electronic states in our DFT code, 3 runs (144 atoms): 19 to 27 s each on one H100.", "HSE06 in our DFT code: both charges' relaxations, the points of both curves, and the searches for lower electronic states (144 atoms): 144 s on one H100.", "HSE06 relaxation of the perfect supercell, and band edges in the primitive cell, in our DFT code (144 atoms): 15 s on one H200.", "HSE06 electron–phonon couplings with the band edges in our DFT code (144 atoms): 138 s on one H100.", "DD-r²SCAN in our DFT code: both charges' relaxations, the points of both curves, and the searches for lower electronic states (144 atoms): 239 s on one H100.", "DD-r²SCAN relaxation of the perfect supercell, and band edges in the primitive cell, in our DFT code (144 atoms): 14 s on one H200.", "HISS in our DFT code: both charges' relaxations, the points of both curves, and the searches for lower electronic states (144 atoms): 247 s on one H100.", "HISS relaxation of the perfect supercell, and band edges in the primitive cell, in our DFT code (144 atoms): 24 s on one H200.", "r²SCAN in our DFT code: both charges' relaxations, the points of both curves, and the searches for lower electronic states (144 atoms): 625 s on 32 vCPUs (AMD EPYC 9755).", "r²SCAN relaxation of the perfect supercell, and band edges in the primitive cell, in our DFT code (144 atoms): 10 s on 32 vCPUs (AMD EPYC)."]}